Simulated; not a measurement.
{"formula": "Ca2Pd2Cu4P5", "space_group": "I4/mmm", "property": "orbital make-up of the electronic states", "method": {"name": "r²SCAN, with Löwdin's projections of the states", "program": "our DFT code", "known_error": "In our tests on 61 crystals, our DFT code and VASP agreed within 0.05 eV on a centre and 1 point on a share nine times in ten, but another choice of orbitals often changes a share by 10 to 60% of itself, and typically moves a centre by 0.1 eV, or by 0.3 for an early metal's d and 0.7 for a metal's p."}, "notes": ["Our DFT code projects the states on free atoms' orbitals, made orthogonal by Löwdin's method, and our own script averages over energy, so counts and shares are approximate.", "A shell's centre is the mean energy of the middle 80% of its filled states, over all its element's atoms, and its marks are the means around their 10% and 90% points. Its count includes its share of the bonds, so a formally empty shell has one too.", "Energies are from the Fermi level, and states are counted down to −12 eV, or −17 for P 3p. A shell may have gaps between its marks, so its centre is a mean and needn't be a level. Weight in a distant band can pull a mark far out, and the centre too.", "Densities of states are of both spins, and are converged to about 5%, except beside narrow peaks and in dips. Those at the Fermi level are averaged over about 0.1 eV, so beside a steep edge they take in its tail.", "The rest of the states lies in shells that aren't named, such as most elements' outer s, or in no orbital, as between the atoms. Most metals' empty p shells aren't projected on, so their neighbours' counts and shares take in part of that weight.", "The empty d shell of Ca is projected on for the shares, and not for the counts.", "The d shell of Ca is wide enough to take in part of the neighbours' states, so its weight at the Fermi level can be too high."], "values": {"filled_shells": {"Pd 4d": {"electrons_per_atom": 9.3, "centre_eV": -3.77, "lower_mark_eV": -6.0, "upper_mark_eV": -1.4}, "Cu 3d": {"electrons_per_atom": 9.7, "centre_eV": -3.45, "lower_mark_eV": -4.9, "upper_mark_eV": -2.1}, "P 3p": {"electrons_per_atom": 4.1, "centre_eV": -4.6, "lower_mark_eV": -7.4, "upper_mark_eV": -1.0}}, "states_at_the_fermi_level_per_eV_per_atom": 0.26, "mean_states_per_eV_per_atom_in_ranges_from_the_fermi_level": {"−1.5 to 0 eV": 0.41, "−0.3 to 0 eV": 0.29, "0 to 0.3 eV": 0.23, "0 to 1.5 eV": 0.18}, "shares_at_the_fermi_level_percent": {"P 3p": 45, "Pd 4d": 19, "Cu 3d": 14, "Ca 3d": 9, "the rest": 13}, "states_at_the_fermi_level_per_eV_per_atom_of_its_element": {"Ca 3d": 0.15, "Pd 4d": 0.33, "Cu 3d": 0.12, "P 3p": 0.3}}, "structure": {"cell": {"a": 4.044, "c": 24.6}, "sites": [["Ca", "4e", 0, 0, 0.148], ["Pd", "4d", 0, 0.5, 0.25], ["Cu", "8g", 0, 0.5, 0.0526], ["P", "2a", 0, 0, 0], ["P", "4e", 0, 0, 0.3058], ["P", "4e", 0, 0, 0.3955]], "relaxed_in": "r²SCAN", "starting_structure": "a calculated one, made by putting other elements into a structure from the Materials Project or the Crystallography Open Database and relaxing it with the learned potential PET-OMat"}, "ground_state": {"method": "r²SCAN", "program": "our DFT code", "energy_above_hull_meV_per_atom": 23, "magnetic_order": "none"}, "notes_on_the_results": {"notes": ["Within 1.5 eV of the Fermi level the density of states, per eV and atom and averaged over about 0.1 eV, is highest (0.57) at −0.60 eV. Within 1.5 eV of the Fermi level it is lowest (0.12) at +0.90 eV."]}, "run_times": {"this_property": ["Our DFT code, r²SCAN single point with density of states, 2 runs (13 atoms, 9×9×9 k-mesh, 17×17×17 k-mesh for the density of states): 45 to 47 s each on 16 vCPUs (AMD EPYC).", "Of these, the runs added for the analysis of the shells (methods run: r²SCAN) used 13 vCPU-minutes.", "Of these, the runs added for the analysis of the Fermi level (methods run: r²SCAN) used 12 vCPU-minutes.", "A calculation may also rest on runs that weren't added for it."]}}